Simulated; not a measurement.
{"formula": "PuH2I3", "space_group": "P-1", "property": "effective masses", "method": {"name": "r²SCAN+rVV10 without spin–orbit coupling or phonons, as the bare bands' conductivity masses, averaged over each edge's carriers at 300 K", "program": "The DFT code and BoltzTraP2 26.3.1"}, "notes": ["A carrier's mass is the harmonic mean over directions.", "The distance to the next band is the least at one k-point, among the states within 0.1 eV of the edge.", "A density-of-states mass is that of one band with both spins which would hold as many carriers.", "The moments are held in their order, which a real crystal may have lost at 300 K. Another order, even of nearly the same energy, can halve or double a heavy mass.", "Values are capped at 50 mₑ. A heavier mass is only rough, and the interpolation's noise can make it far too light.", "In reality an actinide's 5f bands are much changed by spin–orbit coupling and by correlation, which are left out, so the figures for any edge that is made of them are only a rough guide.", "Coordinates of k are in the reciprocal axes of the conventional cell.", "The remaining notes are on the crystal's structure and ground state.", "A partly filled 5f shell has several states in r²SCAN, and a calculation can end in one that is up to 0.1 eV per atom above the lowest, with another gap and another ranking of the magnetic orders.", "r²SCAN puts the filled 5f levels of plutonium too high and the empty ones too low, so the real gap may be much wider than r²SCAN's, as it was by 1.5 to 2 eV in our tests of three dioxides.", "With spin–orbit coupling a gap in r²SCAN+rVV10 is usually too narrow, so it needn't be nearer the real one than the gap without.", "r²SCAN+rVV10 can choose the wrong magnetic order, or give one to a crystal that really has none."], "caution": "Some of these results are doubtful; see the notes after them.", "structure": {"cell": {"a": 7.957, "b": 8.042, "c": 9.241, "alpha": 98.44, "beta": 126.5, "gamma": 105.71}, "sites": [["Pu", "1a", 0, 0, 0], ["Pu", "1d", 0.5, 0, 0], ["H", "2i", -0.0674, 0.3781, 0.6251], ["H", "2i", 0.0312, 0.3891, 0.7254], ["I", "2i", -0.0352, 0.8405, 0.6513], ["I", "2i", 0.3255, 0.8085, 0.1858], ["I", "2i", 0.4503, 0.3353, 0.1573]], "relaxed_in": "r²SCAN+rVV10", "starting_structure": "a calculated one from the Alexandria database"}, "values": {"electron_mass_mₑ": 8.2, "electron_masses_by_direction_mₑ": {"at 4° from a": 3.0, "at 23° from [101]": 28, "normal to the ac plane": "over 50"}, "electron_density_of_states_mass_mₑ": 8.9, "effective_density_of_conduction_states_at_300_K_per_cm3": 6.7e+20, "conduction_bottom_at": "zone-boundary point k = (0, 0.5, 0)", "distance_to_the_next_conduction_band_of_its_spin_eV": 0.01, "distance_to_the_conduction_bottom_of_the_other_spin_eV": 1.63, "hole_mass_mₑ": 22, "hole_masses_by_direction_mₑ": {"at 2° from a": 13, "at 15° from the normal to the ac plane": 24, "at 23° from [01−1]": "over 50"}, "hole_density_of_states_mass_mₑ": 6.4, "effective_density_of_valence_states_at_300_K_per_cm3": 4.1e+20, "valence_top_at": "Γ", "distance_to_the_next_valence_band_of_its_spin_eV": 0.01, "distance_to_the_valence_top_of_the_other_spin_eV": 0.77}, "ground_state": {"method": "r²SCAN+rVV10", "program": "dft", "energy_above_hull_meV_per_atom": 50, "magnetic_order": "ferromagnetic", "kind_of_order_is_decided_in_this_method": false}, "notes_on_the_results": {"notes": ["The conduction band comes within 0.02 eV of its bottom at Γ too.", "Electrons, whose edge lies at the zone-boundary point k = (0, 0.5, 0): 3.04 mₑ at 4° from a, 28.5 at 23° from [101] and over 660 normal to the ac plane, with a harmonic mean of 8.21. Their band comes within 0.02 eV of that edge at Γ, where the gap counts as direct. Their density-of-states mass, that of one band with both spins which would hold as many carriers as all their valleys do, is 8.90 mₑ. At the edge's own wavevector, the next band of its spin lies 0.14 eV higher. Among the states within 0.1 eV of the edge, that vertical distance falls to about 0.01 eV. The other spin's edge lies about 1.63 eV higher.", "Holes, whose edge lies at Γ: 12.9 mₑ at 2° from a, 24.2 at 15° from the normal to the ac plane and 53 at 23° from [01−1], with a harmonic mean of 21.7. Their density-of-states mass, that of one band with both spins which would hold as many carriers as all their valleys do, is 6.43 mₑ. At the edge's own wavevector, the next band of its spin lies 0.04 eV lower. Among the states within 0.1 eV of the edge, that vertical distance falls to about 0.01 eV. The other spin's edge lies about 0.77 eV lower.", "The gap of these bands, 0.82 eV, is well under HSE06's, 2.58, so their edges may be other states than the real ones, or have other shapes.", "A check of the slopes at some points suggests that the interpolation makes the holes about 9% too heavy.", "The remaining notes are on the crystal's structure and ground state.", "The crystal's relaxation moved far from the starting structure.", "The ground state's moments on plutonium are the spins alone, without the orbital moments that spin–orbit coupling brings. The real moments on plutonium, and their order, may be quite different, or they may vanish.", "The magnetic order is undecided, since the lowest states are too close to rank with confidence."], "on_the_method": {"known_error": "We have no test on magnets or on bands as narrow as its electrons' and holes', whose masses depend strongly on the functional, and whose real carriers often hop as small polarons."}}, "run_times": {"this_property": ["r²SCAN+rVV10 single point with band energies, 6 runs (12 atoms, 120 k-points, spin-polarised): from 83 s (bands at 1 k-point) to 4.7 min (bands at 320 k-points) on 16 vCPUs, summing to 18 min.", "BoltzTraP2, band interpolation and Boltzmann transport (12 atoms, 9 bands, 591 irreducible k-points): 7 s on 4 vCPUs (AMD EPYC).", "Together these used 4.8 vCPU-hours."]}}